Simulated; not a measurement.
{"formula": "YCr2S4", "space_group": "Imma", "property": "effective masses", "method": {"name": "r²SCAN without spin–orbit coupling or phonons, as the bare bands' conductivity masses, averaged over each edge's carriers at 300 K", "program": "The DFT code and BoltzTraP2 26.3.1", "known_error": "We have no test on magnets, whose masses depend strongly on the functional."}, "notes": ["A carrier's mass is the harmonic mean over directions.", "The distance to the next band is the least at one k-point, among the states within 0.1 eV of the edge.", "The moments are held in their order, which a real crystal may have lost at 300 K. Another order, even of nearly the same energy, can halve or double a heavy mass.", "Values are capped at 50 mₑ. A heavier mass is only rough, and the interpolation's noise can make it far too light.", "The remaining notes are on the crystal's structure and ground state.", "r²SCAN can choose the wrong magnetic order, or give one to a crystal that really has none."], "caution": "Some of these results are doubtful; see the notes after them.", "structure": {"cell": {"a": 7.277, "b": 7.771, "c": 10.101}, "sites": [["Y", "4a", 0, 0, 0], ["Cr", "4b", 0, 0, 0.5], ["Cr", "4c", 0.25, 0.25, 0.25], ["S", "8h", 0, 0.0375, 0.2633], ["S", "8i", 0.2416, 0.25, 0.4929]], "relaxed_in": "r²SCAN", "starting_structure": "a calculated one from the Materials Project"}, "values": {"electron_mass_mₑ": 0.91, "electron_masses_by_direction_mₑ": {"along c": 0.71, "along b": 0.94, "along a": 1.2}, "electron_density_of_states_mass_mₑ": 1.2, "effective_density_of_conduction_states_at_300_K_per_cm3": 3.4e+19, "distance_to_the_next_conduction_band_of_its_spin_eV": 0.0, "hole_mass_mₑ": 0.77, "hole_masses_by_direction_mₑ": {"along a": 0.49, "along b": 0.54, "along c": "over 50"}, "hole_density_of_states_mass_mₑ": 2.5, "effective_density_of_valence_states_at_300_K_per_cm3": 9.8e+19, "distance_to_the_next_valence_band_of_its_spin_eV": 0.0}, "ground_state": {"method": "r²SCAN", "program": "dft", "energy_above_hull_meV_per_atom": 54, "magnetic_order": "antiferromagnetic"}, "notes_on_the_results": {"notes": ["Holes: 0.49 mₑ along a, 0.54 along b and 290 along c, with a harmonic mean of 0.77. Their density-of-states mass, with all bands and valleys, is 2.47 mₑ. At the edge's own wavevector, the next band of its spin lies 0.01 eV lower. Among the states within 0.1 eV of the edge, that vertical distance falls to zero.", "The gap of these bands, 0.32 eV, is well under HSE06's, 1.67, but HSE06 can overstate the gaps of such compounds, so either may be the nearer.", "The real crystal may be a metal, without these band edges.", "The magnetic cell is twice as large as the crystal's primitive cell. That folds the bands, so the next band can be the same one, brought from another wavevector.", "The remaining notes are on the crystal's structure and ground state.", "In its magnetic order, a distortion shifts atoms by up to 0.04 Å, which is averaged out in the structure that is given.", "Without a U, the gap in r²SCAN of a compound with moments on an open d shell can be several times too narrow."]}, "run_times": {"this_property": ["r²SCAN single point with band energies, 7 runs (28 atoms, 192 k-points, spin-polarised): from 38 s (bands at 1 k-point) to 6.2 min (bands at 161 k-points) on 16 vCPUs, summing to 22 min.", "BoltzTraP2, band interpolation and Boltzmann transport (28 atoms, 14 bands, 504 irreducible k-points): 9 s on 4 vCPUs (Intel Xeon).", "Together these used 6.0 vCPU-hours."]}}